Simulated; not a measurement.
{"formula": "AgAu2", "space_group": "P-3m1", "property": "electric field gradients and quadrupole couplings", "method": {"name": "r²SCAN", "program": "dft", "known_error": "These runs use's own PAW data, which differ from the ground state's."}, "notes": ["The gradients are for atoms at rest. Vzz is the tensor's principal value of largest size. A coupling is the size of eQVzz/h, for the isotope's tabulated quadrupole moment Q (Stone, IAEA, INDC(NDS)-0833, 2021).", "Spin–orbit coupling is left out, which can move the gradients at and beside Au. In our tests it moved some heavy elements' by next to nothing, and Bi's in Bi₂Se₃ by over half."], "caution": "Some of these results are doubtful; see the notes after them.", "values": {"sites": {"Ag": {"Vzz_1e21_V_per_m2": 2.24, "asymmetry": 0.0}, "Au": {"Vzz_1e21_V_per_m2": -2.5, "asymmetry": 0.0, "Vzz_axis": "along c (towards a neighbouring Au)", "isotope": "197Au", "quadrupole_coupling_size_MHz": 33.1, "highest_NQR_line_MHz": 16.5}}}, "structure": {"cell": {"a": 4.642, "c": 2.824}, "sites": [["Ag", "1a", 0, 0, 0], ["Au", "2d", "1/3", "2/3", 0.3545]], "relaxed_in": "r²SCAN", "starting_structure": "a calculated one from the Alexandria database"}, "ground_state": {"method": "r²SCAN", "program": "dft", "energy_above_hull_meV_per_atom": 32, "magnetic_order": "none"}, "notes_on_the_results": {"notes": ["By Löwdin's projections in the DFT code, Au's d orbitals hold 9.79 electrons, and dxy + dx²−y² − (dxz + dyz)/2 − dz² is +0.01, with z along the axis of Vzz. These counts move charge from anions to cations, so they compare only between sites with like neighbours, and to about 0.03 electron. A positive imbalance makes Vzz more positive, but uneven p orbitals, which aren't counted, often outweigh it.", "The gradient at Au is less sure than the known error says. Those of linear gold(I) were 11 to 38% too small, and those of square-planar gold(III) up to 1.9 mm/s off, most of all where the measured one is near zero.", "At Ag, a coarser mesh of k-points may change the gradient by up to a quarter, or by 0.04 × 10²¹ V/m² where it is small.", "The remaining notes are on the crystal's structure and ground state.", "Another structure of this formula, one from Alexandria in space group Immm, lies 28 meV per atom below the crystal."]}, "run_times": {"this_property": ["r²SCAN single point with electric field gradients (3 atoms, 18,432 k-points): 55 s on 4 vCPUs (Intel Xeon).", "r²SCAN single point with electric field gradients on a coarser k-mesh as a check (3 atoms, 7,776 k-points): 22 s on 4 vCPUs (Intel Xeon).", "r²SCAN single point (3 atoms, 4,508 k-points): 24 s on 4 vCPUs (Intel Xeon).", "Together these used 6.7 vCPU-minutes."]}}